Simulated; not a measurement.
{"formula": "WNi2Rh2", "space_group": "C2/m", "property": "electric field gradients and quadrupole couplings", "method": {"name": "r²SCAN", "program": "our DFT code", "known_error": "In our tests on 74 crystals, none a known magnet or with a U, 83 quadrupole couplings lay typically 10% from the measured ones, but small ones can be far off, and in four salts with nearly degenerate d orbitals Fe's Mössbauer splittings were mostly 1.6 to 3 times too large."}, "notes": ["The gradients are for atoms at rest. Vzz is the tensor's principal value of largest size. A coupling is the size of eQVzz/h, for the isotope's tabulated quadrupole moment Q (Stone, IAEA, INDC(NDS)-0833, 2021).", "Spin–orbit coupling is left out, which can move the gradients at and beside W. In our tests it moved some heavy elements' by next to nothing, and Bi's in Bi₂Se₃ by over half.", "The gradient at Ni is less sure than the known error says. In our repeats of gradients over 0.3 × 10²¹ V/m² that passed our other checks, our DFT code's and VASP's sizes differed by over a quarter at 17 of 48 sites of Ni and 12 of 44 of Ir, against 4% of all others.", "We haven't compared a gradient at W with measurement, so the known error doesn't cover it.", "The gradients are those of the magnetic state, whose order, uneven filling of the orbitals or slight distortion can give a site a gradient or an asymmetry that the structure's symmetry forbids. Where it makes a site's atoms differ, the largest is given. An NQR line leaves out the hyperfine field of that order, which would split it."], "caution": "Some of these results are doubtful; see the notes after them.", "structure": {"cell": {"a": 8.327, "b": 3.677, "c": 5.848, "beta": 134.12}, "sites": [["W", "2a", 0, 0, 0], ["Ni", "4i", 0.2029, 0, 0.8118], ["Rh", "4i", 0.4046, 0, 0.6052]], "relaxed_in": "r²SCAN", "starting_structure": "a calculated one from the Alexandria database"}, "values": {"sites": {"W": {"Vzz_1e21_V_per_m2": 5.82, "asymmetry": 0.55}, "Ni": {"Vzz_1e21_V_per_m2": -0.64, "asymmetry": 0.7, "Vzz_axis": "along its bonds to Ni and Rh", "isotope": "61Ni", "quadrupole_coupling_size_MHz": 2.51, "highest_NQR_line_MHz": 1.35}, "Rh": {"Vzz_1e21_V_per_m2": -4.46, "asymmetry": 0.58}}}, "ground_state": {"method": "r²SCAN", "program": "our DFT code", "energy_above_hull_meV_per_atom": 93, "magnetic_order": "ferromagnetic"}, "notes_on_the_results": {"notes": ["By Löwdin's projections, Ni's d orbitals hold 8.77 electrons, and dxy + dx²−y² − (dxz + dyz)/2 − dz² is −0.04, with z along the axis of Vzz. These counts move charge from anions to cations, so they compare only between sites with like neighbours, and to about 0.03 electron. A positive imbalance makes Vzz more positive, but uneven p orbitals, which aren't counted, often outweigh it.", "At W and Rh, a coarser mesh of k-points may change the gradient by up to a quarter, or by 0.04 × 10²¹ V/m² where it is small.", "The remaining notes are on the crystal's structure and ground state.", "DFT often gives a metal weak moments that the real one lacks, so this one's may not be real."]}, "run_times": {"this_property": ["Our DFT code, r²SCAN single point with electric field gradients, 2 runs (5 atoms, spin-polarised): 63 s (6,000 k-points) and 90 s (2,916 k-points) on 16 vCPUs.", "Our DFT code, r²SCAN single point (5 atoms, 1,296 k-points, spin-polarised): 63 s on 16 vCPUs (Intel Xeon).", "Together these used 58 vCPU-minutes."]}}